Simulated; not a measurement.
{"formula": "SrNb6O16", "space_group": "Amm2", "property": "vacancy", "of": {"defect": "Nb vacancy", "charge": 0}, "method": {"name": "r²SCAN supercell, relaxed in a fixed cell", "program": "dft", "known_error": "In 25 pure metals the vacancy's energy was 0.3 eV from the measured one on average and up to 1.1 eV off, and five vacancies other than O's in compounds with a gap were 0.2 to 1.1 eV too low; no alloy or metallic compound was checked, and of magnetic compounds only two oxides, whose O vacancies were 0.3 and 0.9 eV too high."}, "notes": ["Those differ slightly, which adds to the error of any difference between the runs, and can by itself fail a check.", "Only the neutral defect was calculated, though in a crystal with a gap a charged one may cost less.", "An element's sites are numbered in the order in which the structure lists them.", "The remaining notes are on the crystal's structure and ground state.", "The gap in r²SCAN is typically 20 to 30% too narrow, by our tests."], "values": {"formation_energy_with_its_atom_put_in_its_element_eV": null, "element_as": null, "change_of_net_moment_muB": null}, "structure": {"cell": {"a": 3.862, "b": 10.36, "c": 14.839}, "sites": [["Sr", "2a", 0, 0, -0.0004], ["Nb", "2b", 0.5, 0, 0.1915], ["Nb", "2b", 0.5, 0, 0.4052], ["Nb", "4e", 0.5, 0.1817, 0.8369], ["Nb", "4e", 0.5, 0.1869, 0.5837], ["O", "2a", 0, 0, 0.1748], ["O", "2a", 0, 0, 0.396], ["O", "2b", 0.5, 0, 0.5417], ["O", "2b", 0.5, 0, 0.8864], ["O", "4d", 0, 0.1716, 0.8601], ["O", "4d", 0, 0.1861, 0.5863], ["O", "4e", 0.5, 0.1242, 0.288], ["O", "4e", 0.5, 0.1277, 0.0845], ["O", "4e", 0.5, 0.1483, 0.7145], ["O", "4e", 0.5, 0.1926, 0.4452]], "relaxed_in": "r²SCAN", "starting_structure": "a calculated one from the Materials Project"}, "ground_state": {"method": "r²SCAN", "program": "dft", "energy_above_hull_meV_per_atom": 19, "magnetic_order": "none"}, "notes_on_the_results": {"notes": ["Its energy isn't settled. The crystal itself has a lower form, into which the defect lets it relax. With the atom put back, the supercell of 92 atoms relaxes to 4 meV per atom under the crystal, or 0.34 eV in all. There Nb has moved furthest, by 0.16 Å, and to within 0.1 Å the space group is P1. In a supercell of 92 atoms that repeats every 10.4 Å, the calculation gave 13.84 eV for the vacancy on Nb1, against bcc Nb (space group Im-3m). The vacancy is set against the supercell relaxed without it, which lies 0.34 eV under the undistorted crystal. The cell's net moment changed by 1.00 μB. A lone vacancy's energy in this crystal may be very different, so nothing here counts as a value. A learned potential (PET-OMat) finds the crystal itself ready to distort, as DFT does, so DFT started from the undistorted crystal. There was no general search for other minima, and one may be lower. 18 further starting structures for DFT, on three of the sites, had a new bond or two between the vacancy's anions. One of those gave the lowest form. Its lead over the other forms may include the crystal's own gain. Such a starting structure might lower another site too."]}, "run_times": {"this_property": ["The learned potential PET-OMat, relaxations of a supercell with a vacancy (91 atoms, 4 defect positions): 2.8 min on 16 vCPUs (AMD EPYC).", "r²SCAN relaxation in a fixed cell, 46 runs (4 k-points): from 32 s (92 atoms, 7 steps) to 4.8 min (91 atoms, spin-polarised, 17 steps) on 16 vCPUs, summing to 84 min.", "r²SCAN single point, 49 runs: from 31 s (91 atoms, 4 k-points, spin-polarised) to 2.8 min (91 atoms, 3×3×3 k-mesh, spin-polarised) on 16 vCPUs (AMD EPYC), summing to 37 min.", "r²SCAN single point, 2 runs (23 atoms): 9 s (16 k-points) and 27 s (108 k-points) on 4 vCPUs (AMD EPYC).", "r²SCAN single point, 6 runs (91 atoms, 4 k-points, spin-polarised): 1.8 to 11 min each on 16 vCPUs (AMD EPYC), summing to 30 min.", "Together these used 41 vCPU-hours.", "Its runs, timed or not, include those on the perfect crystal, but not any shared ones behind its element's energy."]}}